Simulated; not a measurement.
{"formula": "CoP", "space_group": "Pnma", "property": "shifts of the vibrations at Γ with pressure", "method": {"name": "harmonic modes at Γ, from force constants by displacements in r²SCAN, in cells with 2% less and more volume, with the shape and atoms relaxed, in the same magnetic order", "program": "The DFT code, with our own scripts for the modes and their slopes", "known_error": "In our only test on a metal, Sb, the slope was nearly twice the measured one, while in 14 insulators without moments, half of 62 measured slopes, all under 10 cm⁻¹ per GPa, were met within 0.4."}, "notes": ["A Grüneisen parameter is −d ln ν/d ln V, and a slope is that times the frequency over the bulk modulus, both at zero pressure and 0 K.", "In our tests, two codes' Grüneisen parameters differed by up to 0.15 for lines above 170 cm⁻¹, and mostly by up to 0.4 for those from 90 to 150, and none under 90 was compared. For a line near 90 cm⁻¹ that pressure softens fast, they were −5.9 and −4.4.", "In our tests on 20 non-magnetic metals in r²SCAN, 1.5 times the k-points along each axis changed the highest line's Grüneisen parameter by 3% or less in 18, and by 10 and 14% in the other two.", "The k-points can move a metal's low modes far: in our tests a denser mesh raised one by half in one metal, and made a large imaginary one real in another."], "caution": "Some of these results are doubtful; see the notes after them.", "structure": {"cell": {"a": 5.004, "b": 3.259, "c": 5.546}, "sites": [["Co", "4c", -0.0015, 0.25, 0.2014], ["P", "4c", 0.1923, 0.25, 0.581]], "relaxed_in": "r²SCAN", "starting_structure": "a measured one from the Crystallography Open Database"}, "values": {"highest_mode_slope_cm-1_per_GPa": 2.8, "highest_mode_gruneisen_parameter": 1.26, "least_gruneisen_parameter_of_modes_from_50_cm-1": 1.1, "modes": [{"frequency_cm-1": 145, "symmetry": "Au", "allowed_in": "neither Raman nor infrared", "gruneisen_parameter": 2.6, "slope_cm-1_per_GPa": 1.9, "kinetic_energy_and_motion": "Co 96%"}, {"frequency_cm-1": 151, "symmetry": "B3g", "allowed_in": "Raman", "gruneisen_parameter": 3.6, "slope_cm-1_per_GPa": 2.8, "kinetic_energy_and_motion": "Co 88%"}, {"frequency_cm-1": 166, "symmetry": "B1g", "allowed_in": "Raman", "gruneisen_parameter": 1.1, "slope_cm-1_per_GPa": 0.9, "kinetic_energy_and_motion": "Co 80%, P 20%"}, {"frequency_cm-1": 182, "symmetry": "Ag", "allowed_in": "Raman", "gruneisen_parameter": 2.16, "slope_cm-1_per_GPa": 2.0, "kinetic_energy_and_motion": "Co 99%"}, {"frequency_cm-1": 183, "symmetry": "B3u", "allowed_in": "infrared", "gruneisen_parameter": 2.26, "slope_cm-1_per_GPa": 2.1, "kinetic_energy_and_motion": "Co 92%"}, {"frequency_cm-1": 234, "symmetry": "Ag", "allowed_in": "Raman", "gruneisen_parameter": 1.85, "slope_cm-1_per_GPa": 2.2, "kinetic_energy_and_motion": "Co 84%, P 16%"}, {"frequency_cm-1": 244, "symmetry": "B1u", "allowed_in": "infrared", "gruneisen_parameter": 2.22, "slope_cm-1_per_GPa": 2.7, "kinetic_energy_and_motion": "P 86%"}, {"frequency_cm-1": 264, "symmetry": "B2g", "allowed_in": "Raman", "gruneisen_parameter": 2.27, "slope_cm-1_per_GPa": 3.0, "kinetic_energy_and_motion": "Co 100%"}, {"frequency_cm-1": 278, "symmetry": "B3u", "allowed_in": "infrared", "gruneisen_parameter": 2.64, "slope_cm-1_per_GPa": 3.7, "kinetic_energy_and_motion": "P 63%, Co 37%; stretches Co–P"}, {"frequency_cm-1": 282, "symmetry": "Ag", "allowed_in": "Raman", "gruneisen_parameter": 2.58, "slope_cm-1_per_GPa": 3.7, "kinetic_energy_and_motion": "P 93%; stretches Co–P"}, {"frequency_cm-1": 317, "symmetry": "B2g", "allowed_in": "Raman", "gruneisen_parameter": 1.58, "slope_cm-1_per_GPa": 2.5, "kinetic_energy_and_motion": "Co 87%"}, {"frequency_cm-1": 321, "symmetry": "B1u", "allowed_in": "infrared", "gruneisen_parameter": 1.7, "slope_cm-1_per_GPa": 2.8, "kinetic_energy_and_motion": "Co 89%"}, {"frequency_cm-1": 323, "symmetry": "Au", "allowed_in": "neither Raman nor infrared", "gruneisen_parameter": 1.43, "slope_cm-1_per_GPa": 2.3, "kinetic_energy_and_motion": "P 96%"}, {"frequency_cm-1": 328, "symmetry": "B1g", "allowed_in": "Raman", "gruneisen_parameter": 2.08, "slope_cm-1_per_GPa": 3.4, "kinetic_energy_and_motion": "P 80%, Co 20%; stretches Co–P"}, {"frequency_cm-1": 335, "symmetry": "B2g", "allowed_in": "Raman", "gruneisen_parameter": 1.84, "slope_cm-1_per_GPa": 3.1, "kinetic_energy_and_motion": "P 100%"}, {"frequency_cm-1": 337, "symmetry": "B3g", "allowed_in": "Raman", "gruneisen_parameter": 1.53, "slope_cm-1_per_GPa": 2.6, "kinetic_energy_and_motion": "P 88%"}, {"frequency_cm-1": 341, "symmetry": "B2u", "allowed_in": "infrared", "gruneisen_parameter": 1.75, "slope_cm-1_per_GPa": 3.0, "kinetic_energy_and_motion": "P 66%, Co 34%; stretches Co–P"}, {"frequency_cm-1": 383, "symmetry": "Ag", "allowed_in": "Raman", "gruneisen_parameter": 1.38, "slope_cm-1_per_GPa": 2.6, "kinetic_energy_and_motion": "P 90%; stretches Co–P"}, {"frequency_cm-1": 412, "symmetry": "B1u", "allowed_in": "infrared", "gruneisen_parameter": 1.52, "slope_cm-1_per_GPa": 3.1, "kinetic_energy_and_motion": "P 69%, Co 31%; stretches Co–P"}, {"frequency_cm-1": 434, "symmetry": "B2g", "allowed_in": "Raman", "gruneisen_parameter": 1.51, "slope_cm-1_per_GPa": 3.3, "kinetic_energy_and_motion": "P 87%; stretches Co–P"}, {"frequency_cm-1": 446, "symmetry": "B3u", "allowed_in": "infrared", "gruneisen_parameter": 1.26, "slope_cm-1_per_GPa": 2.8, "kinetic_energy_and_motion": "P 95%; stretches Co–P"}], "bulk_modulus_GPa": 199, "percent_change_of_axes_for_1_percent_of_volume": {"a": 0.31, "b": 0.33, "c": 0.36}}, "ground_state": {"method": "r²SCAN", "program": "dft", "energy_above_hull_meV_per_atom": 0, "magnetic_order": "ferromagnetic"}, "notes_on_the_results": {"notes": ["If it's really a metal, free electrons largely hide the infrared lines.", "A separate calculation of its harmonic spectrum, by frozen waves, found no imaginary mode at its own wavevectors.", "The remaining notes are on the crystal's structure and ground state.", "Learned potentials relaxed some other structures of this formula and put them higher, and DFT didn't calculate them, so one may still be lower.", "DFT often gives a metal weak moments that the real one lacks, so this one's may not be real."]}, "run_times": {"this_property": ["r²SCAN relaxation in a fixed cell, 6 runs (8 atoms, 924 k-points, spin-polarised): from 10 s (1 step) to 31 s (4 steps) on 16 vCPUs, summing to 2.0 min.", "r²SCAN finite-difference Γ-point phonons with their ground state, 3 runs (8 atoms, 924 k-points, spin-polarised): 4.3 to 8.9 min each on 16 vCPUs, summing to 22 min.", "Together these used 6.3 vCPU-hours."]}}